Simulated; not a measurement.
{"formula": "Cr2Pd9Ag", "space_group": "P4/mmm", "property": "magnetic moments under pressure", "method": {"name": "r²SCAN, from cells of slightly less and more volume with the shape and atoms relaxed, at 0 K", "program": "dft", "known_error": "In our tests of r²SCAN on three strongly magnetic metals, the net moment's fall with pressure was within 12% of the measured one in two of them, but three times too small in YFe₂, and in 29 crystals whose d ln m/d ln V was 1 or more, another meta-GGA found no magnetic order in half, and typically differed by a factor of two in the rest."}, "notes": ["The remaining notes are on the crystal's structure and ground state.", "r²SCAN puts the magnetic metals Cr, Fe and Co too low in energy beside many of their compounds, so one that has been made can seem unstable, most of all where that element is among its competing phases.", "r²SCAN can give a metal moments that are too large, or that the real one lacks, and can choose the wrong order."], "values": {"log_moment_slope_with_log_volume": 0.58, "hydrostatic_bulk_modulus_GPa": 165}, "structure": {"cell": {"a": 3.915, "c": 11.725}, "sites": [["Cr", "2g", 0, 0, 0.3342], ["Pd", "1c", 0.5, 0.5, 0], ["Pd", "2e", 0, 0.5, 0.5], ["Pd", "2h", 0.5, 0.5, 0.3367], ["Pd", "4i", 0, 0.5, 0.1732], ["Ag", "1a", 0, 0, 0]], "relaxed_in": "r²SCAN", "starting_structure": "a calculated one from the Alexandria database"}, "ground_state": {"method": "r²SCAN", "program": "dft", "energy_above_hull_meV_per_atom": 5, "magnetic_order": "antiferromagnetic"}, "notes_on_the_results": {"notes": ["With 2% less and more volume (steps of 0.02 in ln V), and the shape and atoms relaxed, in the same magnetic order, the pressure changes by +3.48 and −3.12 GPa, which is a bulk modulus of 165 GPa. Each 1% of volume changes a by 0.33% and c by 0.34%.", "The integral of the spin density's size, which is 0.66 μB per atom, changes by −1.17% when squeezed and by +1.14% when stretched, so d ln m/d ln V is 0.58."]}, "run_times": {"this_property": ["r²SCAN relaxation in a fixed cell, 7 runs (24 atoms, 294 k-points, spin-polarised): from 34 s (1 step) to 79 s (3 steps) on 16 vCPUs, summing to 6.4 min."]}}